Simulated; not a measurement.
{"formula": "CuIn5Te8", "space_group": "P-42m", "property": "effective masses", "method": {"name": "r²SCAN+rVV10 without spin–orbit coupling or phonons, as the bare bands' conductivity masses, averaged over each edge's carriers at 300 K", "program": "The DFT code and BoltzTraP2 26.3.1", "known_error": "In our tests against HSE06 with spin–orbit coupling, r²SCAN's mean masses were 8% off for the electrons of 12 semiconductors and 13% off for the holes of nine, which were mostly too light."}, "notes": ["A carrier's mass is the harmonic mean over directions.", "The distance to the next band is the least at one k-point, among the states within 0.1 eV of the edge.", "Spin–orbit coupling on its heavy atoms can change the masses markedly.", "Spin–orbit coupling splits a degenerate valence top, and can make the holes' density-of-states mass lighter.", "The remaining notes are on the crystal's structure and ground state.", "r²SCAN+rVV10 puts Cu's and Ag's filled d levels too high, so such a compound's gap is typically 0.6 to 1.1 eV too narrow, and can close.", "With spin–orbit coupling a gap in r²SCAN+rVV10 is usually too narrow, so it needn't be nearer the real one than the gap without."], "values": {"electron_mass_mₑ": 0.14, "electron_masses_by_direction_mₑ": {"in the ab plane": 0.12, "along c": 0.19}, "electron_density_of_states_mass_mₑ": 0.14, "effective_density_of_conduction_states_at_300_K_per_cm3": 1.3e+18, "conduction_bottom_at": "Γ", "distance_to_the_next_conduction_band_eV": 0.0, "hole_mass_mₑ": 0.61, "hole_masses_by_direction_mₑ": {"in the ab plane": 0.5, "along c": 1.1}, "hole_density_of_states_mass_mₑ": 1.7, "effective_density_of_valence_states_at_300_K_per_cm3": 5.5e+19, "valence_top_at": "Γ", "distance_to_the_next_valence_band_eV": 0.0}, "structure": {"cell": {"a": 6.21, "c": 12.395}, "sites": [["Cu", "1a", 0, 0, 0], ["In", "1b", 0.5, 0.5, 0.5], ["In", "4m", 0, 0.5, 0.2382], ["Te", "4n", 0.2244, 0.2244, 0.3845], ["Te", "4n", 0.258, 0.258, 0.8984]], "relaxed_in": "r²SCAN+rVV10", "starting_structure": "a guess, made by putting other elements into another crystal's structure, and relaxing or resizing it with learned potentials"}, "ground_state": {"method": "r²SCAN+rVV10", "program": "dft", "energy_above_hull_meV_per_atom": 7, "magnetic_order": "none"}, "notes_on_the_results": {"notes": ["Two bands meet at the valence top, to within 5 meV.", "The remaining notes are on the crystal's structure and ground state.", "The crystal lies 7 meV per atom above another structure of this formula, one from the Materials Project in space group C2."]}, "run_times": {"this_property": ["r²SCAN+rVV10 single point with band energies, 6 runs (14 atoms, 72 k-points): from 16 s (bands at 24 k-points) to 1.8 min (bands at 320 k-points) on 16 vCPUs (AMD EPYC), summing to 5.5 min.", "BoltzTraP2, band interpolation and Boltzmann transport (14 atoms, 6 bands, 605 irreducible k-points): 12 s on 4 vCPUs (Intel Xeon).", "Together these used 89 vCPU-minutes."]}}